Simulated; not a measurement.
{"formula": "KHgSbS3", "space_group": "C2/c", "property": "electric field gradients and quadrupole couplings", "method": {"name": "r²SCAN+rVV10", "program": "dft", "known_error": "These runs use's own PAW data, which differ from the ground state's."}, "notes": ["The gradients are for atoms at rest. Vzz is the tensor's principal value of largest size. A coupling is the size of eQVzz/h, for the isotope's tabulated quadrupole moment Q (Stone, IAEA, INDC(NDS)-0833, 2021). A site's number counts its element's sites in the structure's order.", "Spin–orbit coupling is left out, which can move the gradients at and beside Hg and Sb. In our tests it moved some heavy elements' by next to nothing, and Bi's in Bi₂Se₃ by over half.", "The remaining notes are on the crystal's structure and ground state.", "The gap in r²SCAN+rVV10 is typically 20 to 30% too narrow, by our tests."], "caution": "Some of these results are doubtful; see the notes after them.", "values": {"sites": {"K": {"Vzz_1e21_V_per_m2": 1.48, "asymmetry": 0.5, "isotope": "39K", "quadrupole_coupling_size_MHz": 2.15, "highest_NQR_line_MHz": 1.12}, "Hg1": {"Vzz_1e21_V_per_m2": -37.0, "asymmetry": 0.19, "Vzz_axis": "towards a neighbouring S", "isotope": "201Hg", "quadrupole_coupling_size_MHz": 347, "highest_NQR_line_MHz": 174}, "Hg2": {"Vzz_1e21_V_per_m2": -37.4, "asymmetry": 0.4, "Vzz_axis": "towards a neighbouring S", "isotope": "201Hg", "quadrupole_coupling_size_MHz": 350, "highest_NQR_line_MHz": 180}, "Sb": {"Vzz_1e21_V_per_m2": -30.1, "asymmetry": 0.08, "isotope": "121Sb", "quadrupole_coupling_size_MHz": 395, "highest_NQR_line_MHz": 118}, "S1": {"Vzz_1e21_V_per_m2": -14.0, "asymmetry": 0.84, "isotope": "33S", "quadrupole_coupling_size_MHz": 23.6, "highest_NQR_line_MHz": 13.1}, "S2": {"Vzz_1e21_V_per_m2": -13.8, "asymmetry": 0.8, "isotope": "33S", "quadrupole_coupling_size_MHz": 23.2, "highest_NQR_line_MHz": 12.8}, "S3": {"Vzz_1e21_V_per_m2": 10.9, "asymmetry": 0.5, "isotope": "33S", "quadrupole_coupling_size_MHz": 18.3, "highest_NQR_line_MHz": 9.51}}}, "structure": {"cell": {"a": 9.018, "b": 8.582, "c": 16.936, "beta": 104.74}, "sites": [["K", "8f", 0.1791, 0.0677, 0.0798], ["Hg", "4e", 0, 0.3021, 0.25], ["Hg", "4e", 0, 0.8196, 0.25], ["Sb", "8f", 0.1696, 0.4175, 0.5942], ["S", "8f", 0.0287, 0.2255, 0.8972], ["S", "8f", 0.1092, 0.256, 0.3971], ["S", "8f", 0.2359, 0.4976, 0.7339]], "relaxed_in": "r²SCAN+rVV10", "starting_structure": "a measured one from the Crystallography Open Database"}, "ground_state": {"method": "r²SCAN+rVV10", "program": "dft", "energy_above_hull_meV_per_atom": 1, "magnetic_order": "none"}, "notes_on_the_results": {"notes": ["We haven't compared a gradient at Hg1 and Hg2 with measurement, so the known error doesn't cover it.", "Where the asymmetry is near 1, Vzz's sign and axis say little."]}, "run_times": {"this_property": ["r²SCAN+rVV10 single point with electric field gradients (24 atoms, 75 k-points): 98 s on 4 vCPUs (Intel Xeon)."]}}